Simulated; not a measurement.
{"formula": "Ac2SnAt2", "space_group": "R-3m", "property": "refractive index and optical absorption", "method": {"name": "r²SCAN with spin–orbit coupling, by independent particles, with the shift that would give HSE06's gap without the coupling, and without excitons, local fields or phonons", "program": "dft", "known_error": "In our tests it missed 15 measured gaps of compounds of Tl, Pb or Bi by 0.4 eV on average, mostly too low, and eight refractive indices were 4% too high."}, "notes": ["Each transition is smeared by 0.1 eV, which limits how well an onset is placed.", "Local fields would lower the index and the absorption most for light polarised perpendicular to its layers. In our tests on four layered semiconductors, that index less the one within the layers was 0.2 to 0.6 too high, so a large birefringence may be half the real one, and a small one many times too small or of the wrong sign.", "The remaining notes are on the crystal's structure and ground state.", "Nearly all the compounds of At from which the hull is built are copies of like elements' compounds, so a missing competing phase is likelier than usual.", "Spin–orbit coupling, left out unless a result names it, is strong in At. In our r²SCAN tests it raised four astatides' formation energies by 0.2 eV per At atom, lowered KAtF₄'s by as much, and narrowed the astatides' gaps by up to 0.9 eV.", "The ground state's two gaps alone don't show whether spin–orbit coupling has inverted the bands.", "With spin–orbit coupling a gap in r²SCAN+rVV10 is usually too narrow, unless the bands are inverted, so it needn't be nearer the real one than the gap without."], "caution": "Some of these results are doubtful; see the notes after them.", "structure": {"cell": {"a": 4.829, "c": 33.843}, "sites": [["Ac", "6c", 0, 0, 0.3874], ["Sn", "3a", 0, 0, 0], ["At", "6c", 0, 0, 0.2156]], "relaxed_in": "r²SCAN+rVV10", "starting_structure": "a guess, made by putting other elements into another crystal's structure, with its cell estimated from like compounds, by learned potentials and a fit to DFT's volumes"}, "values": {"refractive_index_at_long_wavelengths": 3.38, "electronic_permittivity": 11.4, "refractive_index_at_589_nm": 2.77, "refractive_index_at_589_nm_by_polarisation": {"across c": 2.46, "along c": 3.31}, "birefringence_at_long_wavelengths": 0.715, "birefringence_at_589_nm": 0.844, "abbe_number": null, "onset_of_direct_absorption_at_1_per_μm_eV": 0.72, "onset_above_band_gap_eV": 0.22, "onset_of_direct_absorption_at_10_per_μm_eV": 0.83, "direct_absorption_at_589_nm_per_μm": 21, "efficiency_of_an_ideal_solar_cell_0.5_μm_thick_by_direct_absorption_percent": 13.2}, "ground_state": {"method": "r²SCAN+rVV10", "program": "dft", "energy_above_hull_meV_per_atom": 0, "magnetic_order": "none"}, "notes_on_the_results": {"notes": ["Every transition is moved up by 0.15 eV, which without the coupling would make the least direct gap 0.83 eV, as in HSE06. The coupling narrows r²SCAN's least direct gap by 0.11 eV, to 0.57 eV, which the shift makes 0.72 eV. It narrows r²SCAN's band gap by 0.21 eV, and the same change turns the 0.71 eV in HSE06 into 0.50 eV.", "Some polarisation reaches 1 per μm at 0.72 eV, and at 1.11 eV all of them do, a spread of 0.39 eV. By axis, it is first reached at 0.72 eV across c and 1.11 eV along c.", "Up to 8 eV, the mean ε₂, smoothed by 0.1 eV, has peaks of 8.9 at 0.9 eV and 9.1 at 4.4 eV.", "Light of 589 nm lies above the direct gap, so the index there is the real part of a complex one, which we haven't tested and which can change fast with the wavelength. The mean index rises by 0.0923 from 656 to 486 nm, for an Abbe number of 19.0, which doesn't count, since the crystal absorbs at or near those wavelengths.", "Sunlight (AM1.5G) offers 66.7 mA/cm² above the band gap of 0.50 eV, of which a film 500 nm thick on a mirror, with no reflection at its front, absorbs 59.7 by direct transitions. With only the radiative loss of a perfect absorber with that gap, a film's efficiency would be 13.2%.", "Without the coupling, by the same functional and shift, absorption would reach 1 per μm at 0.83 eV, which is 0.12 eV above its band gap of 0.71 eV; the spread between polarisations would be 0.32 eV; at 589 nm the absorption would be 22 per μm and the index 2.73; a film's efficiency would be 21.1%.", "The remaining notes are on the crystal's structure and ground state.", "At its size, the gap in r²SCAN+rVV10 is typically 20 to 40% too narrow, by our tests, and can be under half the real one."]}, "run_times": {"this_property": ["r²SCAN single point, 2 runs (5 atoms): 8 s (49 k-points) and 40 s (242 k-points) on 4 vCPUs (Intel Xeon).", "r²SCAN single point with band energies, 4 runs (5 atoms, 100 k-points): from 18 s (bands at 12 k-points) to 37 s (bands at 53 k-points) on 4 vCPUs (Intel Xeon), summing to 97 s.", "HSE06 single point with band energies (5 atoms, 100 k-points, bands at 4 k-points): 83 s on 32 vCPUs (Intel Xeon).", "r²SCAN+SOC single point with band energies (5 atoms, 100 k-points, with a search for the band edges over many further k-points): 2.6 min on 16 vCPUs (Intel Xeon).", "r²SCAN+SOC ground state and band symmetries (5 atoms, 6×6×6 k-mesh): 62 s on 16 vCPUs (Intel Xeon).", "r²SCAN+SOC single point with independent-particle optics (5 atoms, 256 k-points, 6,912-point k-mesh for the optics, 124 empty bands): 40 min on 32 vCPUs (Intel Xeon).", "r²SCAN single point with independent-particle optics (5 atoms, 256 k-points, 6,912-point k-mesh for the optics, 62 empty bands): 3.4 min on 16 vCPUs (Intel Xeon).", "r²SCAN single point with independent-particle optics (5 atoms, 200 k-points, 62 empty bands, k·p interpolation between the k-points): 6.9 min on 4 vCPUs (Intel Xeon).", "Together these used 25 vCPU-hours."]}}